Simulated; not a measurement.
{"formula": "Ca3Ga3TaSi2O14", "space_group": "P321", "property": "the elastic constants, and the bulk, shear and Young's moduli", "method": {"name": "small strains, starting from the crystal as relaxed in rev-vdW-DF2", "program": "VASP 6.6.1", "run_in": "rev-vdW-DF2", "as_run": ["VASP strained the relaxed crystal, in rev-vdW-DF2."], "in_general": "The cell is strained slightly along each independent direction, its atoms are relaxed, and the elastic constants are read from the stresses, in the ground state's own method and magnetic order. The moduli are Hill's means for a dense polycrystal at 0 K. They say how a perfect crystal gives at first, and nothing of when it yields or breaks. Our DFT code, VASP or ABINIT gives the forces and stresses, and our own scripts fit the constants to them. Outside our DFT code they also relax the atoms, and they correct VASP's stress for its cutoff."}, "notes": ["VASP strained the relaxed crystal, in rev-vdW-DF2."], "structure": {"cell": {"a": 8.131, "c": 4.999}, "sites": [["Ca", "3e", 0.4235, 0, 0], ["Ga", "3f", 0.7452, 0, 0.5], ["Ta", "1a", 0, 0, 0], ["Si", "2d", "1/3", "2/3", 0.5519], ["O", "2d", "1/3", "2/3", 0.23], ["O", "6g", 0.0827, 0.2256, 0.2359], ["O", "6g", 0.1542, 0.6775, 0.694]], "relaxed_in": "rev-vdW-DF2", "starting_structure": "a measured one from the Crystallography Open Database"}, "values": {"bulk_modulus_in_GPa": 107, "shear_modulus_in_GPa": 37, "Young's_modulus_in_GPa": 100}, "notes_on_the_results": {"notes": ["Elastic constants in GPa (atoms relaxed under strains of about 1%, x along a and y in the plane of a and b): C₁₁ = 151, C₁₂ = 74.1, C₁₃ = 76.5, C₃₃ = 215, C₄₄ = 28.5, C₁₄ = −0.7.", "A polycrystal, by Hill's mean: bulk modulus 107 GPa, shear modulus 37.1 GPa, Young's modulus 99.7 GPa, Poisson's ratio 0.34."]}, "run_times": {"this_calculation": ["The learned potential PET-OMat, finite-difference Hessian to precondition DFT's relaxation, 5 runs (23 atoms): 10 to 17 s each on 4 vCPUs (AMD EPYC), summing to 76 s.", "VASP, rev-vdW-DF2 relaxation in a fixed cell for the elastic constants, 5 runs (23 atoms, 72 k-points): from 2.5 min (2 steps) to 9.0 min (4 steps) on 32 vCPUs, summing to 32 min.", "Together these used 17 vCPU-hours."]}}